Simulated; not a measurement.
{"formula": "Sc2CoSi2", "space_group": "Pbam", "property": "plasma frequency and Fermi velocity", "method": {"name": "r²SCAN", "program": "The DFT code and BoltzTraP2 26.3.1", "known_error": "In our tests on 28 metals, its plasma frequencies missed the measured ones by 13% in the median and were mostly too high, most of all in the magnets Fe and FeSn, at 1.7 and 2.6 times the measured."}, "notes": ["BoltzTraP2 interpolated the bands from 310 irreducible k-points. The sums over the Fermi surface are at 300 K, without spin–orbit coupling. The plasma frequency is Drude's, unscreened. All electrons are taken to have one mean free path λ, which isn't calculated. Correlations that make electrons heavier are left out.", "These are the figures of the magnetic order that is given, and can change much with that order.", "The remaining notes are on the crystal's structure and ground state.", "r²SCAN puts the magnetic metals Cr, Fe and Co too low in energy beside many of their compounds, so one that has been made can seem unstable, most of all where that element is among its competing phases.", "r²SCAN can give a metal moments that are too large, or that the real one lacks, and can choose the wrong order."], "caution": "The crystal's structure or ground state is in some doubt; see the notes after the results.", "structure": {"cell": {"a": 5.952, "b": 6.309, "c": 4.205}, "sites": [["Sc", "4g", 0.208, 0.361, 0], ["Co", "2b", 0, 0, 0.5], ["Si", "4h", 0.1337, 0.645, 0.5]], "relaxed_in": "r²SCAN", "starting_structure": "a calculated one from the Alexandria database"}, "values": {"plasma_frequency_eV": 2.04, "rms_fermi_velocity_1e5_m_per_s": 2.28, "resistivity_times_mean_free_path_1e-16_ohm_m2": 29.4, "lowest_plasma_frequency_eV": 1.53, "highest_plasma_frequency_eV": 2.27, "resistivity_times_mean_free_path_along_best_axis_1e-16_ohm_m2": 23.0, "resistivity_times_mean_free_path_along_worst_axis_1e-16_ohm_m2": 49.3}, "ground_state": {"method": "r²SCAN", "program": "dft", "energy_above_hull_meV_per_atom": 94, "magnetic_order": "antiferromagnetic"}, "notes_on_the_results": {"notes": ["The plasma frequency is 2.27 eV along c, 2.23 along b and 1.53 along a, with a root mean square of 2.04. On their own k-mesh, these sums have 0.49 states per eV and atom at the Fermi level.", "The resistivity times λ is 23.0 × 10⁻¹⁶ Ω m² along c, 26.0 along b and 49.3 along a, with a harmonic mean of 29.4.", "The remaining notes are on the crystal's structure and ground state.", "The crystal's relaxation began in space group P4/mbm with 10 atoms in the primitive cell, and didn't keep that symmetry.", "Another structure of this formula, one from the Materials Project in space group C2/m, lies 91 meV per atom below the crystal.", "Against the structure on which the magnetic orders were first compared, the lowest one's relaxation strains the crystal by up to 4.4% and shifts atoms by up to 0.31 Å."]}, "run_times": {"this_property": ["r²SCAN single point with band energies, 5 runs (20 atoms, 288 k-points, spin-polarised): from 72 s (bands at 48 k-points) to 5.3 min (bands at 310 k-points) on 16 vCPUs (Intel Xeon), summing to 15 min.", "BoltzTraP2, band interpolation and Boltzmann transport, 3 runs (20 atoms, 16 bands): from 4 s (48 irreducible k-points) to 7 s (120 irreducible k-points) on 4 vCPUs (Intel Xeon), summing to 16 s.", "Together these used 4.0 vCPU-hours."]}}